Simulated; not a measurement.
{"formula": "TiGeO4", "space_group": "Cmmm", "property": "vacancy", "of": {"defect": "O vacancy", "site": ["O", "4h", 0.2002, 0, 0.5], "charge": 0}, "method": {"name": "r²SCAN supercell, relaxed in a fixed cell", "program": "dft", "known_error": "In 25 pure metals the vacancy's energy was 0.3 eV from the measured one on average and up to 1.1 eV off, and O's in twelve oxides 0.8 eV and up to 1.9; no alloy or metallic compound was checked, and of magnetic compounds only two oxides, whose O vacancies were 0.3 and 0.9 eV too high."}, "notes": ["It is in a supercell of 96 atoms that repeats every 10.7 Å.", "In the compound the chemical potential of O is at most its element's, and wherever it is lower, the vacancy costs less by as much.", "This functional tends to spread electrons that may really be localised, with a distortion and a deep level, and no starting structure was made to localise a single one.", "Only the neutral defect was calculated, though in a crystal with a gap a charged one may cost less.", "An element's sites are numbered in the order in which the structure lists them.", "The remaining notes are on the crystal's structure and ground state.", "The gap in r²SCAN is typically 20 to 30% too narrow, by our tests."], "caution": "Some of these results are doubtful; see the notes after them.", "structure": {"cell": {"a": 6.384, "b": 6.42, "c": 2.894}, "sites": [["Ti", "2a", 0, 0, 0], ["Ge", "2c", 0.5, 0, 0.5], ["O", "4h", 0.2002, 0, 0.5], ["O", "4i", 0, 0.3098, 0]], "relaxed_in": "r²SCAN", "starting_structure": "a calculated one, made by putting other elements into a structure from the Materials Project or the Crystallography Open Database and relaxing it with the learned potential PET-OMat"}, "values": {"formation_energy_with_its_atom_put_in_its_element_eV": 4.51, "the_same_with_no_atom_moved_eV": 5.91, "element_as": "O₂ molecules", "change_of_net_moment_muB": null}, "ground_state": {"method": "r²SCAN", "program": "dft", "energy_above_hull_meV_per_atom": 15, "magnetic_order": "none"}, "notes_on_the_results": {"notes": ["Of the sites that DFT relaxed, the cheapest is O1.", "Relaxing moves the nearest atoms: 1 Ge by 0.24 Å outwards; 2 Ti by 0.26 Å outwards.", "It has no moment. A state with 1.7 μB lies 0.15 eV lower in this cell. It was set aside, since it lies higher once each has its estimated correction for band filling. That estimate is rough for such a vacancy, so its moment is unsure. The crystal's gap in r²SCAN is 1.71 eV, and the vacancy leaves 2.0 electrons in the conduction band or near it. Electrons or holes crowd the band of so small a cell, and an estimate of that, 0.64 eV, has been taken off the energy. Even so, the vacancy's energy can lie 0.5 eV from a lone one's.", "A learned potential (PET-OMat) gave DFT its first guesses, and found no other low minimum by pushing the atoms around this vacancy. Also relaxed: O2, 0.24 eV higher, but 0.40 eV lower without our estimates for crowded bands (its largest move is Ti's 0.20 Å and its highest filled level lies about 1.2 eV above the valence band)."]}, "run_times": {"this_property": ["The learned potential PET-OMat, relaxations of a supercell with a vacancy (95 atoms, 2 defect positions): 89 s on 16 vCPUs (AMD EPYC).", "r²SCAN relaxation in a fixed cell, 2 runs (95 atoms, 8 k-points): 2.4 min (11 steps) and 4.2 min (7 steps) on 4 vCPUs.", "r²SCAN relaxation in a fixed cell (95 atoms, 8 k-points, spin-polarised, 5 steps): 74 s on 16 vCPUs (AMD EPYC).", "r²SCAN relaxation in a fixed cell (96 atoms, 8 k-points, 6 steps): 4 s on one H100 GPU.", "r²SCAN single point, 3 runs (95 atoms, 8 k-points, spin-polarised): 34 to 43 s each on 16 vCPUs (AMD EPYC), summing to 1.9 min.", "r²SCAN single point, 7 runs: from 4 s (6 atoms, 432 k-points) to 4.3 min (95 atoms, 8 k-points) on 4 vCPUs, summing to 11 min.", "Together these used 2.4 vCPU-hours and 4 s of an H100.", "Its runs, timed or not, include those on the perfect crystal, but not any shared ones behind its element's energy."]}}